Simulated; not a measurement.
{"material": "amorphous InTaO₄ on monolayer MoS₂", "family": "amorphous insulators on monolayer channels", "design": {"channel": "MoS2", "host": "In", "guest": "Ta", "share": 0.5, "nitrogen": 0}, "what": "one periodic stack of amorphous InTaO₄ and monolayer MoS₂, with two interfaces", "formula": "In19Mo12Ta19H8O80S24", "method": "A stack is periodic, with one perfect trigonal prismatic sheet of 12 formula units between the two faces of a film of the insulator. The film was melted and quenched alone by the learned potential PET-MAD, with every mass set to 25 u, and four hydrogens on each face, which extra anions balance (two H₂O in an oxide). Restraints kept it within 21 Å, the anions apart, and each hydrogen on an anion near its face. That potential, with D3's dispersion, laid the sheet on the film and set the stack's height. Then r²SCAN+rVV10 relaxed its atoms for up to about eight steps at Γ, and r²SCAN at one other k-point lined up the sheet and the film's middle by the potentials at their atoms. The insulator's edges are medians over 6 cells of the glass alone, which PET-MAD quenched and r²SCAN relaxed. They are from PBE0 with 1/ε∞ of exact exchange, in one snapshot of PET-MAD's zero-point and 300 K vibrations. The sheet is cut from the 2H crystal, as r²SCAN+rVV10 relaxes that. Its edges are the free sheet's in HSE06, each moved as spin–orbit coupling moves r²SCAN's. The code is our DFT code, but for the crystal, the spin–orbit shifts and the glass's ε∞, which are VASP's.", "check_against_measurements": {"summary": "This method failed its check, against 20 barriers for holes by photoemission on MoS₂ and WS₂ of one or more layers. A change of insulator was 1.31 eV off (root mean square), where 0.5 was allowed and predicting no change gives 1.28. The values were 1.0 eV off, and the worst, one each of TiO₂ and ZnO, 2.5 eV. Three changes of channel on silica were 0.95 eV off, against 0.57. Six conduction edges by internal photoemission were from 0.4 eV too low to 1.4 eV too high. These figures are from before hydrogen was tethered to the anions in the melt. The channel's gap, which the barrier for electrons subtracts, is unchecked, as are the density, the permittivity and the bonds.", "properties": {}}, "caveats": ["The barriers rest on the dipoles of the film's faces, which the potential and the assumed amount of hydrogen set, and the standard errors leave that out. The potential feels no long-range field, and nothing keeps a film unpolarised. So a stack's barriers are for the film's middle, between faces whose own can differ by 2 eV. An insulator that is grown on a sheet may meet it quite differently, and its screening of the sheet's gap isn't included.", "A stack has a gap if r²SCAN gives it over 0.3 eV at its one k-point. The others are averaged in, and the mean is unsound if they are the majority.", "By our own rule, a cell is partly crystallised if its cations' strongest Bragg peak is over half a perfect crystal's. Glassy ones have 0.15 to 0.4 of it, and some lie between.", "The hybrid's gaps of these glasses can miss those of real films by about 2 eV either way. Silica's is 9.9 eV against a measured 8.9 (Afanas'ev and Stesmans, 2000).", "The quick quench leaves defects in some films, such as molecules of water, or silicon with under four anions."], "this_stack": {"electron_barrier_ev": 0.351, "hole_barrier_ev": 2.274, "r2scan_gap_at_one_k_point_ev": 2.009}, "mean_of_all_stacks": {"electron_barrier_ev": 0.655, "hole_barrier_ev": 1.969, "percent_with_a_gap": 100.0}, "partly_crystallised": false, "strongest_bragg_peak_of_the_cations": 0.317, "closest_pair_across_without_hydrogen": {"atoms": "S–O", "angstrom": 2.83}, "hydrogens_on_no_anion": 0, "oxygens_with_two_or_more_hydrogens": 1, "quench_ps": 15.3, "structure_from_learned_potential": {"lattice_angstrom": [[11.0, 0.0, 0.0], [-5.5, 9.526, 0.0], [0.0, 0.0, 24.775]], "sites_fractional": [["Mo", 0.1682, 0.669, 0.0689], ["S", 0.8339, 0.3342, 0.0062], ["S", 0.8352, 0.3345, 0.1315], ["Mo", 0.3349, 0.0013, 0.0696], ["S", 0.0008, 0.6678, 0.0061], ["S", 0.0018, 0.6681, 0.1318], ["Mo", 0.1671, 0.1675, 0.0691], ["S", 0.8343, 0.8341, 0.0058], ["S", 0.8342, 0.8361, 0.1313], ["Mo", 0.3363, 0.5035, 0.0693], ["S", 0.002, 0.1678, 0.0057], ["S", 0.0003, 0.1677, 0.1314], ["Mo", 0.5011, 0.8354, 0.0698], ["S", 0.1696, 0.5025, 0.0066], ["S", 0.167, 0.5009, 0.1307], ["Mo", 0.5024, 0.3344, 0.0693], ["S", 0.1669, 0.0003, 0.0076], ["S", 0.1671, 0.0013, 0.132], ["Mo", 0.6677, 0.6691, 0.069], ["S", 0.3362, 0.3359, 0.0076], ["S", 0.3349, 0.3351, 0.1318], ["Mo", 0.8342, 0.0012, 0.0684], ["S", 0.5014, 0.6707, 0.007], ["S", 0.5018, 0.6693, 0.1324], ["Mo", 0.6676, 0.1675, 0.0692], ["S", 0.3353, 0.8356, 0.0066], ["S", 0.334, 0.835, 0.1325], ["Mo", 0.8353, 0.5013, 0.069], ["S", 0.5008, 0.1678, 0.0065], ["S", 0.5017, 0.1683, 0.1323], ["Mo", 1.0, 0.8335, 0.0692], ["S", 0.6684, 0.5017, 0.0066], ["S", 0.6685, 0.502, 0.1316], ["Mo", 0.0008, 0.3337, 0.0684], ["S", 0.6666, 0.0006, 0.0063], ["S", 0.6687, 0.0021, 0.1321], ["O", 0.4912, 0.2167, 0.4829], ["In", 0.3009, 0.6938, 0.7787], ["O", 0.3708, 0.8742, 0.7334], ["O", 0.4636, 0.4614, 0.407], ["In", 0.7691, 0.7887, 0.6681], ["Ta", 0.9432, 0.5815, 0.7045], ["Ta", 0.938, 0.1069, 0.7741], ["In", 0.7396, 0.2496, 0.711], ["O", 0.7046, 0.7183, 0.4685], ["O", 0.4957, 0.7479, 0.2977], ["O", 0.7833, 0.154, 0.3447], ["O", 0.2794, 0.3313, 0.4875], ["O", 0.4763, 0.7107, 0.5105], ["In", 0.4485, 0.191, 0.6788], ["O", 0.7048, 0.2111, 0.5543], ["Ta", 0.8186, 0.8831, 0.4314], ["O", 0.4972, 0.7594, 0.8097], ["O", 0.1039, 0.2071, 0.739], ["Ta", 0.4761, 0.5988, 0.3373], ["Ta", 0.6544, 0.7574, 0.7889], ["O", 0.6969, 0.9638, 0.4559], ["O", 0.944, 0.0437, 0.4756], ["O", 0.6058, 0.5798, 0.7679], ["O", 0.488, 0.6972, 0.4116], ["Ta", 0.0408, 0.4426, 0.5032], ["Ta", 0.3973, 0.5258, 0.4673], ["O", 0.4999, 0.5318, 0.9102], ["O", 0.2379, 0.0436, 0.6729], ["O", 0.247, 0.759, 0.8511], ["O", 0.1947, 0.064, 0.4578], ["O", 0.7802, 0.6376, 0.5513], ["O", 0.0968, 0.8096, 0.5471], ["O", 0.3675, 0.3635, 0.8103], ["Ta", 0.3813, 0.3614, 0.8837], ["Ta", 0.0727, 0.3803, 0.8562], ["O", 0.0489, 0.8428, 0.8919], ["O", 0.8497, 0.4428, 0.7599], ["Ta", 0.5076, 0.1338, 0.5437], ["O", 0.956, 0.8214, 0.4289], ["Ta", 0.4934, 0.8617, 0.4431], ["In", 0.6553, 0.4285, 0.7942], ["In", 0.4864, 0.2829, 0.4046], ["O", 0.7932, 0.4258, 0.659], ["O", 0.8398, 0.6701, 0.7044], ["O", 0.5548, 0.3336, 0.8693], ["O", 0.4171, 0.3605, 0.6842], ["In", 0.0254, 0.6664, 0.8523], ["O", 0.0078, 0.9166, 0.3172], ["O", 0.3379, 0.9997, 0.5805], ["O", 0.054, 0.28, 0.2547], ["O", 0.0182, 0.4924, 0.8895], ["O", 0.8481, 0.9058, 0.7673], ["O", 0.1219, 0.2383, 0.3648], ["O", 0.9127, 0.2322, 0.8236], ["O", 0.2474, 0.4198, 0.614], ["O", 0.6652, 0.639, 0.3227], ["O", 0.7853, 0.9248, 0.2539], ["O", 0.2139, 0.509, 0.4625], ["O", 0.8138, 0.1199, 0.7255], ["O", 0.714, 0.7537, 0.8619], ["O", 0.1642, 0.1034, 0.5704], ["O", 0.5263, 0.0243, 0.2606], ["O", 0.5683, 0.2467, 0.7488], ["In", 0.1437, 0.9736, 0.3814], ["O", 0.9069, 0.4852, 0.5336], ["O", 0.3487, 0.1253, 0.3557], ["O", 0.1654, 0.577, 0.5589], ["O", 0.2081, 0.5668, 0.2575], ["O", 0.1975, 0.8258, 0.3497], ["O", 0.0935, 0.769, 0.6599], ["O", 0.1834, 0.477, 0.7977], ["O", 0.3703, 0.7612, 0.617], ["O", 0.0169, 0.0808, 0.8456], ["Ta", 0.123, 0.926, 0.611], ["O", 0.0079, 0.5661, 0.4449], ["O", 0.5756, 0.1033, 0.6555], ["Ta", 0.1581, 0.3747, 0.3186], ["In", 0.2899, 0.7992, 0.5423], ["Ta", 0.2295, 0.568, 0.6366], ["O", 0.7713, 0.8895, 0.3609], ["In", 0.4341, 0.4249, 0.6059], ["In", 0.938, 0.6801, 0.4927], ["Ta", 0.135, 0.154, 0.5031], ["O", 0.3228, 0.5851, 0.7057], ["O", 0.6265, 0.8187, 0.7091], ["In", 0.1662, 0.6477, 0.3883], ["In", 0.384, 0.9773, 0.3167], ["O", 0.8816, 0.2821, 0.4547], ["Ta", 0.8404, 0.3117, 0.3832], ["O", 0.5086, 0.9531, 0.3796], ["O", 0.2116, 0.0114, 0.7974], ["O", 0.2957, 0.7873, 0.4562], ["O", 0.5, 0.5055, 0.5273], ["O", 0.0806, 0.6888, 0.7658], ["In", 0.1961, 0.8943, 0.7323], ["Ta", 0.8282, 0.8077, 0.2921], ["O", 0.5248, 0.2939, 0.5939], ["In", 0.7434, 0.4374, 0.5819], ["In", 0.5128, 0.899, 0.675], ["In", 0.6536, 0.9697, 0.3007], ["In", 0.8026, 0.1067, 0.5199], ["In", 0.2956, 0.3946, 0.7383], ["O", 0.0225, 0.2717, 0.5324], ["O", 0.6933, 0.3491, 0.3843], ["Ta", 0.1413, 0.0206, 0.8629], ["O", 0.0579, 0.5085, 0.6699], ["O", 0.356, 0.4341, 0.2982], ["O", 0.2754, 0.5569, 0.3584], ["O", 0.2861, 0.1581, 0.9054], ["O", 0.5009, 0.97, 0.5113], ["Ta", 0.6463, 0.7169, 0.5454], ["O", 0.1986, 0.3559, 0.8987], ["O", 0.7327, 0.9071, 0.5623], ["O", 0.8104, 0.5788, 0.8482], ["O", 0.9502, 0.9041, 0.6268], ["O", 0.8566, 0.7013, 0.2381], ["O", 0.5974, 0.6445, 0.6176], ["O", 0.0116, 0.4345, 0.3473], ["H", 0.9947, 0.1793, 0.2532], ["H", 0.3068, 0.6389, 0.2604], ["H", 0.7869, 0.6124, 0.2237], ["H", 0.191, 0.5385, 0.22], ["H", 0.6282, 0.3843, 0.8955], ["H", 0.7855, 0.6506, 0.8585], ["H", 0.297, 0.7596, 0.883], ["H", 0.6363, 0.6876, 0.8858]]}, "structure_after_r2scan": {"lattice_angstrom": [[11.0, 0.0, 0.0], [-5.5, 9.526, 0.0], [0.0, 0.0, 24.775]], "sites_fractional": [["Mo", 0.1805, 0.6699, 0.0686], ["S", 0.8461, 0.335, 0.0054], ["S", 0.8482, 0.3361, 0.1318], ["Mo", 0.3468, 0.0029, 0.0694], ["S", 0.0139, 0.6695, 0.0053], ["S", 0.0141, 0.6691, 0.1317], ["Mo", 0.18, 0.1686, 0.0683], ["S", 0.8466, 0.8355, 0.0053], ["S", 0.8468, 0.8374, 0.1314], ["Mo", 0.3485, 0.5041, 0.0685], ["S", 0.0133, 0.1685, 0.0049], ["S", 0.0134, 0.1687, 0.131], ["Mo", 0.5138, 0.8367, 0.0699], ["S", 0.1816, 0.5043, 0.0056], ["S", 0.18, 0.502, 0.1308], ["Mo", 0.5145, 0.3355, 0.0688], ["S", 0.1793, 0.0003, 0.0065], ["S", 0.1792, 0.0027, 0.1322], ["Mo", 0.6803, 0.6701, 0.0688], ["S", 0.3489, 0.3366, 0.0061], ["S", 0.3469, 0.3357, 0.1314], ["Mo", 0.8467, 0.0026, 0.0683], ["S", 0.5146, 0.6727, 0.0064], ["S", 0.514, 0.6694, 0.1326], ["Mo", 0.6802, 0.1694, 0.0691], ["S", 0.3479, 0.837, 0.0061], ["S", 0.346, 0.8358, 0.1325], ["Mo", 0.8479, 0.5025, 0.0686], ["S", 0.5133, 0.1684, 0.0059], ["S", 0.5138, 0.1695, 0.1324], ["Mo", 0.0128, 0.8353, 0.0689], ["S", 0.6814, 0.5032, 0.0059], ["S", 0.6811, 0.5028, 0.1316], ["Mo", 0.0136, 0.3355, 0.0681], ["S", 0.6791, 0.0025, 0.0059], ["S", 0.6816, 0.0037, 0.1323], ["O", 0.491, 0.2215, 0.4827], ["In", 0.2942, 0.6908, 0.7817], ["O", 0.3653, 0.8717, 0.7355], ["O", 0.463, 0.4623, 0.4056], ["In", 0.7669, 0.7896, 0.665], ["Ta", 0.9384, 0.584, 0.7063], ["Ta", 0.9361, 0.1179, 0.7662], ["In", 0.7383, 0.2533, 0.7137], ["O", 0.6977, 0.7165, 0.4686], ["O", 0.488, 0.7469, 0.2986], ["O", 0.7782, 0.15, 0.3463], ["O", 0.274, 0.3268, 0.4822], ["O", 0.47, 0.711, 0.5096], ["In", 0.4468, 0.193, 0.6817], ["O", 0.699, 0.207, 0.5555], ["Ta", 0.8141, 0.8813, 0.4314], ["O", 0.4962, 0.7608, 0.8086], ["O", 0.1069, 0.2163, 0.7338], ["Ta", 0.4703, 0.5959, 0.3365], ["Ta", 0.6549, 0.7607, 0.7891], ["O", 0.6934, 0.9624, 0.4559], ["O", 0.9409, 0.0407, 0.4769], ["O", 0.6047, 0.5814, 0.7688], ["O", 0.4837, 0.6965, 0.411], ["Ta", 0.0367, 0.4414, 0.5048], ["Ta", 0.3917, 0.5245, 0.4656], ["O", 0.5062, 0.5351, 0.9087], ["O", 0.2382, 0.0433, 0.672], ["O", 0.2415, 0.7554, 0.8548], ["O", 0.1908, 0.0555, 0.4588], ["O", 0.7723, 0.6344, 0.5504], ["O", 0.0957, 0.8089, 0.5469], ["O", 0.3728, 0.3587, 0.812], ["Ta", 0.3823, 0.3623, 0.8863], ["Ta", 0.0676, 0.3599, 0.8539], ["O", 0.0358, 0.8497, 0.883], ["O", 0.8428, 0.4481, 0.7614], ["Ta", 0.5036, 0.135, 0.5433], ["O", 0.9501, 0.8181, 0.4291], ["Ta", 0.4893, 0.8625, 0.4422], ["In", 0.6467, 0.4266, 0.799], ["In", 0.4821, 0.2818, 0.4037], ["O", 0.7865, 0.4308, 0.6609], ["O", 0.8451, 0.684, 0.7067], ["O", 0.5544, 0.3273, 0.8748], ["O", 0.4192, 0.3644, 0.6853], ["In", 0.0202, 0.6607, 0.8557], ["O", 0.0035, 0.9127, 0.3175], ["O", 0.337, 0.9966, 0.5804], ["O", 0.0446, 0.2773, 0.2554], ["O", 0.0138, 0.4755, 0.8844], ["O", 0.8496, 0.9176, 0.7719], ["O", 0.1157, 0.2305, 0.3647], ["O", 0.9025, 0.2428, 0.8099], ["O", 0.2419, 0.4198, 0.616], ["O", 0.6592, 0.6375, 0.3216], ["O", 0.7823, 0.9222, 0.2534], ["O", 0.209, 0.5092, 0.4638], ["O", 0.8158, 0.1215, 0.7133], ["O", 0.7144, 0.7581, 0.862], ["O", 0.1698, 0.1083, 0.5699], ["O", 0.5242, 0.0245, 0.2605], ["O", 0.5664, 0.2476, 0.7519], ["In", 0.139, 0.9693, 0.3817], ["O", 0.9021, 0.4835, 0.5349], ["O", 0.3442, 0.1206, 0.3562], ["O", 0.1612, 0.5763, 0.5603], ["O", 0.1955, 0.565, 0.26], ["O", 0.1939, 0.8223, 0.3497], ["O", 0.0928, 0.7701, 0.6597], ["O", 0.1875, 0.4713, 0.7996], ["O", 0.3677, 0.7608, 0.6186], ["O", 0.0299, 0.1291, 0.8436], ["Ta", 0.1236, 0.9264, 0.6106], ["O", 0.0031, 0.5629, 0.4455], ["O", 0.5715, 0.1047, 0.6592], ["Ta", 0.1515, 0.3681, 0.319], ["In", 0.2899, 0.7969, 0.5424], ["Ta", 0.2252, 0.5685, 0.6389], ["O", 0.7679, 0.8864, 0.3607], ["In", 0.4266, 0.4215, 0.6064], ["In", 0.9346, 0.6782, 0.4934], ["Ta", 0.1335, 0.1512, 0.5023], ["O", 0.3202, 0.5875, 0.7072], ["O", 0.6287, 0.8203, 0.709], ["In", 0.1613, 0.643, 0.3884], ["In", 0.379, 0.9736, 0.3158], ["O", 0.8759, 0.2791, 0.4559], ["Ta", 0.8355, 0.3085, 0.3841], ["O", 0.5049, 0.952, 0.3783], ["O", 0.1998, 0.0238, 0.7922], ["O", 0.2917, 0.786, 0.4555], ["O", 0.4878, 0.503, 0.5271], ["O", 0.0779, 0.6874, 0.7679], ["In", 0.1916, 0.8935, 0.7331], ["Ta", 0.8245, 0.8046, 0.2916], ["O", 0.5196, 0.2926, 0.5939], ["In", 0.7382, 0.4361, 0.583], ["In", 0.5096, 0.8997, 0.6774], ["In", 0.6509, 0.9678, 0.2999], ["In", 0.7995, 0.1056, 0.5203], ["In", 0.3019, 0.4, 0.7412], ["O", 0.0196, 0.2712, 0.5332], ["O", 0.6898, 0.3476, 0.3845], ["Ta", 0.1296, 0.0312, 0.858], ["O", 0.0523, 0.5094, 0.6717], ["O", 0.3488, 0.431, 0.2973], ["O", 0.2697, 0.5475, 0.3608], ["O", 0.2765, 0.1502, 0.9022], ["O", 0.4976, 0.9725, 0.5089], ["Ta", 0.6383, 0.7149, 0.5448], ["O", 0.2065, 0.363, 0.9002], ["O", 0.7264, 0.9045, 0.5625], ["O", 0.8056, 0.5756, 0.8527], ["O", 0.9495, 0.9051, 0.6238], ["O", 0.8554, 0.697, 0.2392], ["O", 0.5919, 0.6417, 0.6172], ["O", 0.0074, 0.4304, 0.3484], ["H", 0.9876, 0.1768, 0.2514], ["H", 0.2938, 0.6381, 0.2604], ["H", 0.7902, 0.6086, 0.2229], ["H", 0.1709, 0.5383, 0.2226], ["H", 0.6293, 0.3823, 0.9], ["H", 0.7849, 0.651, 0.8621], ["H", 0.292, 0.7571, 0.8869], ["H", 0.6368, 0.692, 0.8861]]}, "definitions": "The barrier for holes is the channel's valence edge less the insulator's, and that for electrons is the insulator's conduction edge less the channel's. By our own rule, the glass's valence edge passes over one filled level for every 20 anions, which in oxides usually puts it 0.2 to 0.7 eV under the highest, and with nitrogen can put it further. Its conduction edge passes over up to as many empty levels that are spread over fewer than ten atoms.", "run_times": ["r²SCAN and HSE06 on the channel in our DFT code, 2 runs (3 to 12 atoms): 8 to 30 s each on 16 vCPUs (AMD EPYC, Intel Xeon).", "melt, quench and vibrations of the glass with PET-MAD, 6 runs (108 atoms): 1,815 to 2,124 s each on 4 vCPUs (AMD EPYC).", "r²SCAN relaxation of the glass in our DFT code, 6 runs (108 atoms): 241 to 476 s each on 16 vCPUs (AMD EPYC).", "levels of the glass in our DFT code, once with HSE06 and twice with dielectric-dependent PBE0, 6 runs (108 atoms): 308 to 527 s each on 16 vCPUs (AMD EPYC, Intel Xeon).", "melt and quench of the film with PET-MAD, 16 runs (126 atoms): 1,960 to 2,379 s each on 4 vCPUs (AMD EPYC).", "relaxation of the sheet on the film with PET-MAD and D3, 16 runs (162 atoms): 306 to 633 s each on 4 vCPUs (AMD EPYC, Intel Xeon).", "r²SCAN+rVV10 relaxation of the stack in our DFT code, 16 runs (162 atoms): 56 to 187 s each on 16 vCPUs (AMD EPYC, Intel Xeon)."]}